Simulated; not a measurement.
{"material": "amorphous SiO₂/largely crystalline HfO₂ with an oxide layer of 75% Th and 25% Al", "family": "dipole layers between amorphous silica and largely crystalline hafnia", "design": {"dopant": "Th", "codopant": "Al", "share": 25}, "added_cations_1e14_per_cm2": {"Al": 1.81, "Th": 5.44}, "method": "Learned potentials made this structure. NEP89 quenched the two films, and PET-MAD relaxed them, and then, with every mass set to 25 u, melted the middle of the stack at 5000 K, held it at 3200 K for 4.5 ps, cooled it to 1400 K in 9 ps and then to 100 K, and relaxed it. r²SCAN at 500 eV (PAW, Γ point, dipole correction) then relaxed it for up to 12 steps, towards 0.12 eV/Å. Atoms tagged 0 stayed where the potentials put them, and those tagged 2 moved as one body. The undoped stacks' and crystalline oxides' values were calculated beforehand in the DFT code, with the same PAW files. A threshold shift is the vacuum step of a blank, which is the same stack with a layer of HfO₂, less this stack's.", "check_against_measurements": "This method missed its check: for six elements, differences between mean shifts were 0.32 V off, where 0.25 was allowed and predicting no change gives 0.44. That supports a large change's direction, and not its size. The other quantities are unchecked. Measured with Al alone, in other stacks: +40 mV for each 10¹⁴/cm² (Suarez-Segovia et al., IEEE Electron Device Letters), and +0.12 V for 0.56 nm of its oxide (Zheng et al., IEEE Transactions on Electron Devices, 2022). No measured shift was compared for Th.", "limits": "There is no silicon channel, gate metal or fixed charge, and the layer was put at the interface by hand. The potentials have no explicit long-range electrostatics. PET-MAD's energies favour large dipoles more than r²SCAN's do, so it probably exaggerates differences between layers. The slab's free faces can set its gap. The melt's height is fixed by an assumed volume for each oxide, which the added thickness mostly repeats.", "note": "This is one small glass. Its step scatters from glass to glass by 0.6 to 1.2 V, depending on the layer, so only the mean of many is a prediction. A state's shares are as the DFT code divides it among the atoms, and another division would give other shares.", "zero_of_the_shifts": "The blank only adds HfO₂ to HfO₂, which should shift nothing, yet its vacuum step lies 0.26 ± 0.05 V from that of the stack with no layer, for an unknown cause. So the zero of these shifts is unsure by about that much, and those from the blank were mostly more negative than the measured ones. This layer's mean shift is negative from the blank and positive from the stack with no layer, so the calculation doesn't show which way it moves a threshold.", "threshold_shift_of_all_cells_V": {"mean": -0.252, "standard_error": 0.064, "cells": 127, "mean_from_the_stack_with_no_layer": 0.019}, "r2SCAN": {"vacuum_step_hafnia_less_silica_eV": -1.968, "slab_gap_eV": 4.195, "highest_filled_state_shares": {"Si": 0.0, "O": 0.87, "Hf": 0.02, "Th": 0.11, "Al": 0.0}, "lowest_empty_state_shares": {"Si": 0.0, "O": 0.4, "Hf": 0.6, "Th": 0.0, "Al": 0.0}, "threshold_shift_V": 0.488, "largest_force_left_eV_per_angstrom": 0.094, "dopants": {"Al": {"effective_coordination_number": 3.99, "oxygen_bond_angstrom": 1.767, "share_of_its_oxygens_on_Si": 0.43, "share_of_its_oxygens_on_Hf": 0.29}, "Th": {"effective_coordination_number": 5.83, "oxygen_bond_angstrom": 2.34, "share_of_its_oxygens_on_Si": 0.19, "share_of_its_oxygens_on_Hf": 0.7}}, "Si_O_Si_bridges": 44, "oxygens_on_one_Si": 8, "O_O_bonds": 0}, "structure_from_the_learned_potentials": {"cell_angstrom": [10.5, 10.5, 29.0], "elements": "Si O Si O O O O O O Si O O Si O O O Si O O O Si O O O Si O O O O O Si O Si Si Si Si Si Si O O O O O Si Si O O O Si O O Si O Si Si O O Si O Si O O O O Si O O O O O Si O O Hf O O O O O O O O Hf Hf O Hf O O Hf O O O O O O O O O Hf Hf Hf Hf Hf Hf Hf O Hf O O O O O Hf Hf Hf Hf O O O Hf O O O Hf O O O Hf O O O O O Hf Hf O O O O Hf O Hf O O Th O O Al O O Th O Th O O O O O O O Th O Al O Th O Th", "tags": "00101001100001000111111100000101000011100011011011010110011001000110111021122122111211212121211222121211122111121121221122221122221212211212122111111111111111111111111", "positions_angstrom": [[4.132, 8.754, 5.735], [2.688, 8.373, 5.033], [0.131, 0.931, 13.105], [7.721, 10.191, 6.096], [0.579, 4.859, 13.86], [3.812, 10.216, 6.343], [1.936, 1.716, 5.854], [3.577, 3.813, 9.759], [8.756, 7.325, 9.755], [5.612, 3.394, 6.447], [0.353, 2.418, 7.943], [10.269, 0.332, 6.45], [8.254, 7.881, 8.271], [5.016, 1.672, 9.821], [8.756, 3.938, 7.706], [3.432, 5.638, 8.153], [9.342, 2.672, 8.537], [5.934, 3.973, 10.772], [3.57, 10.023, 9.997], [3.708, 3.81, 12.306], [3.738, 8.701, 10.887], [5.991, 4.031, 13.521], [2.536, 1.763, 10.78], [1.106, 6.635, 9.634], [0.407, 1.832, 6.405], [3.043, 1.366, 8.123], [9.001, 9.326, 8.253], [4.945, 4.82, 6.024], [0.233, 7.231, 5.355], [0.08, 8.365, 11.386], [9.237, 6.753, 5.793], [3.586, 7.544, 9.775], [8.638, 3.799, 6.079], [2.546, 6.866, 8.778], [3.883, 5.871, 6.598], [1.753, 7.31, 5.881], [10.234, 7.047, 10.478], [2.723, 3.361, 11.076], [0.896, 10.023, 13.349], [9.83, 2.774, 5.578], [2.514, 5.866, 5.703], [5.71, 3.415, 8.051], [6.953, 7.714, 13.465], [5.244, 4.469, 12.191], [7.04, 8.724, 5.877], [1.293, 4.029, 11.351], [3.254, 8.72, 16.619], [8.46, 1.379, 8.059], [5.123, 3.275, 9.554], [9.364, 0.794, 14.151], [4.424, 7.41, 6.623], [0.1, 4.577, 12.325], [5.634, 8.903, 5.073], [5.479, 7.502, 12.859], [8.854, 2.302, 11.591], [9.16, 6.843, 7.416], [8.917, 5.226, 5.366], [3.512, 1.072, 9.659], [0.65, 10.284, 18.292], [3.354, 1.25, 6.554], [6.888, 8.104, 7.399], [9.996, 5.879, 11.578], [7.098, 3.296, 5.782], [4.581, 2.198, 6.043], [8.854, 0.055, 7.209], [4.483, 7.635, 14.143], [4.019, 2.06, 14.782], [1.863, 7.658, 7.5], [0.963, 7.555, 13.848], [5.204, 6.078, 12.121], [1.118, 8.583, 12.617], [8.114, 7.74, 5.13], [9.269, 1.522, 23.912], [5.527, 3.441, 15.359], [8.174, 5.059, 20.333], [6.46, 1.519, 23.963], [9.27, 5.024, 23.91], [8.181, 8.546, 20.296], [1.53, 3.27, 22.151], [4.025, 8.52, 23.914], [5.459, 4.823, 19.736], [0.182, 5.254, 19.733], [1.976, 8.638, 18.332], [0.064, 10.269, 23.539], [7.231, 2.365, 15.334], [4.29, 3.198, 19.904], [4.02, 1.527, 23.908], [5.213, 2.128, 17.049], [7.897, 1.521, 22.44], [8.124, 3.513, 18.319], [4.061, 6.77, 21.954], [2.937, 1.558, 20.343], [9.275, 8.522, 23.913], [5.51, 1.635, 19.832], [3.006, 3.286, 18.326], [4.017, 5.024, 23.914], [6.459, 5.02, 23.964], [4.054, 3.277, 21.954], [6.988, 5.182, 18.451], [5.314, 6.771, 23.539], [6.878, 8.492, 18.43], [2.648, 5.022, 22.438], [9.497, 3.198, 19.815], [9.45, 6.826, 19.91], [4.239, 6.774, 19.872], [6.78, 3.271, 22.15], [0.066, 6.771, 23.535], [0.473, 3.196, 18.384], [5.514, 8.562, 20.037], [8.274, 1.442, 20.091], [0.266, 8.319, 19.71], [9.306, 3.27, 21.956], [1.707, 4.867, 18.507], [1.678, 1.562, 18.654], [7.896, 5.021, 22.439], [4.55, 10.363, 19.875], [9.309, 10.269, 21.955], [1.21, 5.021, 23.961], [8.262, 6.777, 18.235], [9.619, 10.197, 19.796], [1.209, 1.52, 23.967], [6.466, 8.522, 23.965], [6.783, 10.27, 22.147], [5.309, 3.271, 23.537], [6.264, 4.925, 16.594], [3.166, 10.463, 18.414], [6.785, 6.772, 22.153], [5.317, 10.269, 23.538], [1.533, 10.271, 22.151], [4.059, 10.268, 21.956], [0.634, 8.001, 16.881], [9.309, 6.772, 21.953], [1.148, 2.058, 13.607], [2.652, 8.522, 22.439], [2.646, 1.521, 22.44], [1.943, 1.328, 16.498], [2.942, 5.041, 20.317], [1.536, 6.773, 22.145], [5.578, 6.825, 18.322], [0.06, 3.27, 23.54], [9.382, 1.419, 16.858], [7.901, 8.521, 22.44], [1.216, 8.519, 23.962], [2.97, 8.47, 20.203], [2.074, 3.29, 15.127], [7.558, 1.709, 12.324], [0.226, 1.445, 20.119], [7.236, 8.693, 14.883], [5.136, 8.6, 11.681], [6.407, 8.154, 16.364], [7.333, 1.477, 17.654], [8.949, 2.867, 10.07], [4.49, 6.805, 16.163], [2.874, 6.66, 18.288], [9.371, 3.548, 12.494], [6.708, 10.381, 14.784], [1.14, 5.139, 16.57], [8.956, 8.457, 15.276], [8.482, 9.817, 18.075], [5.743, 10.159, 18.045], [4.181, 0.306, 16.19], [2.593, 8.566, 12.001], [7.61, 1.235, 14.035], [10.037, 1.157, 11.633], [10.261, 10.197, 16.106], [3.799, 4.703, 15.478], [10.328, 6.579, 15.377]]}, "structure_after_r2SCAN": {"cell_angstrom": [10.5, 10.5, 29.0], "elements": "Si O Si O O O O O O Si O O Si O O O Si O O O Si O O O Si O O O O O Si O Si Si Si Si Si Si O O O O O Si Si O O O Si O O Si O Si Si O O Si O Si O O O O Si O O O O O Si O O Hf O O O O O O O O Hf Hf O Hf O O Hf O O O O O O O O O Hf Hf Hf Hf Hf Hf Hf O Hf O O O O O Hf Hf Hf Hf O O O Hf O O O Hf O O O Hf O O O O O Hf Hf O O O O Hf O Hf O O Th O O Al O O Th O Th O O O O O O O Th O Al O Th O Th", "tags": "00101001100001000111111100000101000011100011011011010110011001000110111021122122111211212121211222121211122111121121221122221122221212211212122111111111111111111111111", "positions_angstrom": [[4.132, 8.754, 5.735], [2.688, 8.373, 5.033], [0.389, 0.924, 12.938], [7.721, 10.191, 6.096], [0.772, 4.838, 13.808], [3.812, 10.216, 6.343], [1.936, 1.716, 5.854], [3.664, 3.833, 9.767], [8.789, 7.332, 9.763], [5.612, 3.394, 6.447], [0.353, 2.418, 7.943], [10.269, 0.332, 6.45], [8.254, 7.881, 8.271], [5.065, 1.658, 9.802], [8.756, 3.938, 7.706], [3.432, 5.638, 8.153], [9.342, 2.672, 8.537], [6.039, 3.97, 10.723], [3.588, 10.028, 9.989], [3.843, 3.848, 12.316], [3.857, 8.681, 10.804], [6.262, 4.047, 13.395], [2.633, 1.79, 10.803], [1.136, 6.629, 9.647], [0.407, 1.832, 6.405], [3.043, 1.366, 8.123], [9.001, 9.326, 8.253], [4.945, 4.82, 6.024], [0.233, 7.231, 5.355], [0.172, 8.334, 11.41], [9.237, 6.753, 5.793], [3.664, 7.554, 9.681], [8.638, 3.799, 6.079], [2.546, 6.866, 8.778], [3.883, 5.871, 6.598], [1.753, 7.31, 5.881], [10.262, 7.04, 10.486], [2.834, 3.385, 11.085], [1.175, 10.024, 13.198], [9.83, 2.774, 5.578], [2.514, 5.866, 5.703], [5.71, 3.415, 8.051], [7.216, 7.779, 13.244], [5.404, 4.497, 12.141], [7.04, 8.724, 5.877], [1.414, 4.081, 11.315], [3.62, 8.665, 16.427], [8.46, 1.379, 8.059], [5.186, 3.26, 9.551], [9.646, 0.733, 13.996], [4.424, 7.41, 6.623], [0.216, 4.574, 12.297], [5.634, 8.903, 5.073], [5.707, 7.565, 12.722], [9.02, 2.274, 11.54], [9.16, 6.843, 7.416], [8.917, 5.226, 5.366], [3.554, 1.076, 9.647], [1.114, 10.227, 18.093], [3.354, 1.25, 6.554], [6.888, 8.104, 7.399], [10.038, 5.854, 11.581], [7.098, 3.296, 5.782], [4.581, 2.198, 6.043], [8.854, 0.055, 7.209], [4.788, 7.764, 14.05], [4.397, 2.041, 14.622], [1.863, 7.658, 7.5], [1.187, 7.564, 13.844], [5.356, 6.107, 12.079], [1.296, 8.522, 12.565], [8.114, 7.74, 5.13], [9.776, 1.466, 23.693], [5.9, 3.39, 15.232], [8.647, 5.029, 20.116], [6.967, 1.463, 23.743], [9.777, 4.968, 23.691], [8.653, 8.468, 20.078], [2.037, 3.214, 21.932], [4.532, 8.464, 23.694], [5.934, 4.751, 19.542], [0.656, 5.205, 19.522], [2.422, 8.585, 18.143], [0.571, 10.212, 23.32], [7.639, 2.376, 15.187], [4.77, 3.122, 19.675], [4.527, 1.47, 23.689], [5.646, 2.042, 16.88], [8.404, 1.465, 22.22], [8.599, 3.474, 18.105], [4.568, 6.714, 21.734], [3.415, 1.51, 20.125], [9.783, 8.466, 23.694], [5.997, 1.573, 19.626], [3.476, 3.232, 18.099], [4.524, 4.968, 23.695], [6.966, 4.964, 23.744], [4.562, 3.221, 21.734], [7.45, 5.129, 18.259], [5.821, 6.715, 23.32], [7.34, 8.444, 18.217], [3.156, 4.966, 22.218], [9.982, 3.148, 19.589], [9.926, 6.779, 19.685], [4.72, 6.719, 19.669], [7.287, 3.215, 21.931], [0.574, 6.715, 23.316], [0.952, 3.15, 18.171], [5.995, 8.51, 19.843], [8.753, 1.398, 19.873], [0.738, 8.274, 19.545], [9.813, 3.214, 21.737], [2.191, 4.81, 18.318], [2.148, 1.503, 18.425], [8.404, 4.965, 22.22], [5.024, 10.304, 19.65], [9.816, 10.213, 21.736], [1.718, 4.965, 23.741], [8.757, 6.702, 17.977], [10.094, 10.143, 19.578], [1.717, 1.464, 23.747], [6.973, 8.466, 23.746], [7.29, 10.214, 21.928], [5.816, 3.215, 23.318], [6.646, 4.88, 16.437], [3.627, 10.415, 18.202], [7.292, 6.716, 21.933], [5.824, 10.213, 23.318], [2.04, 10.215, 21.932], [4.567, 10.212, 21.737], [0.989, 7.945, 16.763], [9.817, 6.716, 21.734], [1.397, 2.047, 13.464], [3.159, 8.466, 22.22], [3.153, 1.465, 22.221], [2.364, 1.246, 16.264], [3.422, 4.978, 20.105], [2.043, 6.717, 21.926], [6.057, 6.769, 18.146], [0.567, 3.214, 23.32], [9.839, 1.362, 16.665], [8.409, 8.465, 22.221], [1.724, 8.463, 23.743], [3.455, 8.423, 19.997], [2.454, 3.274, 14.931], [7.744, 1.625, 12.246], [0.705, 1.397, 19.896], [7.592, 8.675, 14.7], [5.297, 8.617, 11.527], [6.802, 8.073, 16.167], [7.784, 1.428, 17.472], [9.005, 2.916, 10.065], [4.882, 6.741, 15.999], [3.353, 6.602, 18.085], [9.543, 3.483, 12.491], [7.018, 10.359, 14.707], [1.589, 5.12, 16.402], [9.301, 8.46, 15.111], [8.929, 9.77, 17.885], [6.203, 10.095, 17.842], [4.611, 0.217, 15.959], [2.762, 8.429, 11.944], [7.919, 1.192, 13.934], [10.25, 1.171, 11.487], [10.726, 10.135, 15.889], [4.19, 4.679, 15.319], [10.587, 6.5, 15.365]]}, "run_times": ["melt and quench of 2 cells with the learned potential PET-MAD, 64 runs (167 atoms): 3,600 to 5,682 s each on 4 vCPUs (AMD EPYC).", "r²SCAN relaxation, 127 runs (167 atoms): 162 to 1,112 s each on 16 vCPUs (AMD EPYC, Intel Xeon).", "HSE06 single point, 4 runs (167 atoms): 688 to 862 s each on 16 vCPUs (AMD EPYC, Intel Xeon)."]}